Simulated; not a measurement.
{"material": "amorphous Be₀.₅Si₀.₅O₁.₀₉N₀.₂₇ on Ge", "family": "amorphous insulators on silicon, germanium and other cubic channels", "design": {"channel": "Ge", "host": "Si", "guest": "Be", "share": 0.5, "nitrogen": 0.2}, "what": "one cell of amorphous Be₀.₅Si₀.₅O₁.₀₉N₀.₂₇", "formula": "Be28N16O60Si28", "method": "Quenched from the melt with the learned potential PET-MAD, which also gave the vibrations, and relaxed with its cell in r²SCAN (our DFT code). The gap with vibrations is from one snapshot, so its difference from the gap at rest is noisy. A gap is at Γ. It passes over one filled level for every 20 anions, and up to as many empty ones that are spread over fewer than ten atoms. The optical permittivity is from r²SCAN in VASP.", "check_against_measurements": {"summary": "This method failed its check, against internal photoemission from one group on 12 channels and photoemission from seven groups on silicon. Between channels, a change in the insulator's conduction edge over the channel's valence edge was 0.68 eV off (root mean square), where 0.5 was allowed and predicting no change gives 0.70. A change of insulator was 0.69 eV off for electrons, against 0.64, and 0.87 for holes, against 0.92. Without silica, both were about twice as far off as predicting no change. Against internal photoemission, the conduction edges of insulators other than silica lay 0.5 eV too low on silicon, on average, and 0.5 eV too high on germanium. Barriers for holes were 0.7 eV too high on average, and Al₂O₃'s and HfO₂'s on silicon 0.9 to 2.3 eV too high. Nine of the alloy channels weren't compared, SiGe among them. The channel's gap, which the barrier for electrons subtracts, is unchecked, as are the density, the permittivity and the bonds.", "properties": {}}, "caveats": ["By our own rule, a cell is partly crystallised if its cations' strongest Bragg peak is over half a perfect crystal's. Glassy ones have 0.15 to 0.4 of it, and some lie between.", "The hybrid's gaps of these glasses can miss those of real films by about 2 eV either way. Silica's is 9.9 eV against a measured 8.9 (Afanas'ev and Stesmans, 2000)."], "quench_ps": 14.4, "partly_crystallised": false, "density_g_cm3": 2.455, "optical_permittivity_zz": 2.673, "gap_ev": {"r2scan": 4.397, "hse06": 5.405, "dielectric_dependent_pbe0": 7.314, "dielectric_dependent_pbe0_with_vibrations": 7.333}, "cations": {"Be": {"anions_around": 3.393, "median_bond_angstrom": 1.612}, "Si": {"anions_around": 4.0, "median_bond_angstrom": 1.657}}, "largest_force_left_ev_angstrom": 0.043, "structure_from_learned_potential": {"lattice_angstrom": [[11.468, 0.0, 0.0], [0.0, 11.468, 0.0], [0.0, 0.0, 11.468]], "sites_fractional": [["O", 0.7591, 0.7817, 0.2619], ["Be", 0.6898, 0.0715, 0.0673], ["Be", 0.8612, 0.8653, 0.3077], ["Si", 0.8264, 0.8544, 0.0041], ["O", 0.562, 0.1947, 0.3489], ["N", 0.1593, 0.387, 0.6793], ["O", 0.9468, 0.7511, 0.3476], ["O", 0.1852, 0.1813, 0.4924], ["Be", 0.5042, 0.5061, 0.9189], ["O", 0.9675, 0.848, 0.0294], ["Be", 0.5926, 0.5053, 0.2941], ["O", 0.7896, 0.168, 0.1229], ["O", 0.3344, 0.6335, 0.3671], ["Si", 0.3593, 0.9195, 0.5955], ["N", 0.0984, 0.0174, 0.6501], ["N", 0.1035, 0.0045, 0.865], ["O", 0.1573, 0.9104, 0.0842], ["Si", 0.2776, 0.2228, 0.1709], ["Be", 0.8813, 0.0604, 0.1256], ["O", 0.0056, 0.5642, 0.7439], ["O", 0.0512, 0.0096, 0.4201], ["O", 0.1884, 0.7775, 0.4147], ["Si", 0.0718, 0.6867, 0.7051], ["O", 0.0922, 0.2478, 0.8591], ["O", 0.7957, 0.6627, 0.7633], ["Be", 0.494, 0.4023, 0.1371], ["N", 0.7437, 0.2382, 0.6647], ["O", 0.9055, 0.9954, 0.2547], ["Be", 0.8956, 0.5852, 0.8285], ["Si", 0.6727, 0.7192, 0.158], ["Be", 0.6878, 0.6009, 0.6915], ["Si", 0.2995, 0.3965, 0.9768], ["O", 0.801, 0.8717, 0.8681], ["Si", 0.2982, 0.6336, 0.8727], ["Si", 0.3948, 0.2052, 0.8383], ["O", 0.5432, 0.7571, 0.1236], ["Be", 0.7147, 0.4068, 0.9554], ["Be", 0.0777, 0.7969, 0.0882], ["N", 0.3251, 0.3374, 0.8455], ["Be", 0.0279, 0.4324, 0.7161], ["O", 0.2042, 0.6771, 0.7719], ["O", 0.6835, 0.0445, 0.5478], ["Si", 0.0651, 0.702, 0.4227], ["Be", 0.5538, 0.0843, 0.5562], ["Si", 0.2047, 0.2832, 0.7755], ["O", 0.3925, 0.7824, 0.5578], ["O", 0.2836, 0.0803, 0.1741], ["Si", 0.7649, 0.3022, 0.1617], ["O", 0.6317, 0.495, 0.9145], ["Be", 0.3644, 0.5558, 0.2603], ["O", 0.7915, 0.8668, 0.6478], ["O", 0.4141, 0.2642, 0.1934], ["O", 0.2557, 0.5387, 0.181], ["Si", 0.5716, 0.3025, 0.4391], ["O", 0.906, 0.3673, 0.7395], ["Be", 0.6044, 0.2513, 0.6782], ["Si", 0.7239, 0.9069, 0.5329], ["Be", 0.0621, 0.9637, 0.0012], ["Si", 0.826, 0.6514, 0.3064], ["Si", 0.1494, 0.0453, 0.5163], ["O", 0.8297, 0.926, 0.4341], ["Si", 0.1596, 0.2901, 0.4068], ["O", 0.4208, 0.5774, 0.8238], ["O", 0.1148, 0.6754, 0.1206], ["O", 0.7342, 0.2846, 0.8901], ["O", 0.401, 0.4558, 0.631], ["N", 0.1782, 0.2709, 0.2661], ["O", 0.7172, 0.4878, 0.6338], ["O", 0.7522, 0.7401, 0.0441], ["Be", 0.533, 0.7476, 0.5708], ["Si", 0.2068, 0.0269, 0.7529], ["O", 0.6233, 0.0789, 0.949], ["N", 0.3322, 0.7074, 0.9966], ["O", 0.6218, 0.8204, 0.502], ["O", 0.6766, 0.5974, 0.2312], ["Be", 0.2394, 0.6215, 0.0672], ["O", 0.5617, 0.6475, 0.6559], ["O", 0.4087, 0.1407, 0.9596], ["N", 0.6194, 0.3209, 0.1542], ["O", 0.9009, 0.1427, 0.8278], ["N", 0.0404, 0.45, 0.1376], ["N", 0.9934, 0.7998, 0.7593], ["O", 0.2376, 0.5862, 0.552], ["O", 0.2464, 0.4007, 0.4562], ["O", 0.7833, 0.9677, 0.0747], ["Si", 0.9174, 0.5065, 0.0828], ["O", 0.4026, 0.9322, 0.0401], ["Si", 0.828, 0.2547, 0.7842], ["N", 0.6136, 0.4331, 0.4146], ["Be", 0.7739, 0.1493, 0.5574], ["Be", 0.2807, 0.756, 0.3159], ["O", 0.5318, 0.2225, 0.7881], ["O", 0.433, 0.4367, 0.0171], ["O", 0.5628, 0.08, 0.1468], ["O", 0.2714, 0.9741, 0.4991], ["Be", 0.733, 0.4901, 0.4901], ["O", 0.4759, 0.498, 0.2307], ["O", 0.839, 0.3279, 0.279], ["O", 0.4726, 0.9979, 0.5998], ["O", 0.7945, 0.5967, 0.4271], ["O", 0.83, 0.385, 0.4994], ["Si", 0.2857, 0.9474, 0.1353], ["Be", 0.125, 0.3415, 0.1515], ["Be", 0.4973, 0.0554, 0.013], ["O", 0.9931, 0.0862, 0.0325], ["Si", 0.9171, 0.0388, 0.3911], ["O", 0.0274, 0.3333, 0.4237], ["Be", 0.0387, 0.933, 0.7462], ["Be", 0.2993, 0.6974, 0.4944], ["Be", 0.4651, 0.5568, 0.6924], ["N", 0.8627, 0.1606, 0.4473], ["N", 0.2825, 0.1542, 0.7483], ["N", 0.3301, 0.8272, 0.2104], ["Si", 0.0242, 0.1291, 0.8975], ["Be", 0.6291, 0.1899, 0.8832], ["O", 0.0457, 0.6972, 0.5636], ["N", 0.0977, 0.5755, 0.3538], ["Be", 0.2195, 0.5402, 0.4182], ["N", 0.2265, 0.3038, 0.0598], ["Si", 0.846, 0.7976, 0.7565], ["Si", 0.266, 0.452, 0.5968], ["Si", 0.8927, 0.3008, 0.4083], ["O", 0.8883, 0.5997, 0.1893], ["Be", 0.7987, 0.381, 0.6316], ["Si", 0.111, 0.5577, 0.2097], ["O", 0.2998, 0.9201, 0.7265], ["O", 0.8111, 0.4043, 0.0675], ["Si", 0.4105, 0.792, 0.0876], ["Si", 0.5436, 0.2052, 0.2062], ["O", 0.2302, 0.5252, 0.9496], ["O", 0.5427, 0.2298, 0.5572], ["O", 0.9107, 0.5617, 0.9555]]}, "structure_after_r2scan": {"lattice_angstrom": [[11.364, -0.213, -0.127], [-0.213, 11.426, 0.251], [-0.127, 0.251, 11.591]], "sites_fractional": [["O", 0.7633, 0.7826, 0.2535], ["Be", 0.6893, 0.0711, 0.0687], ["Be", 0.8633, 0.868, 0.3058], ["Si", 0.8233, 0.8565, 0.999], ["O", 0.5554, 0.1869, 0.3509], ["N", 0.1562, 0.3868, 0.676], ["O", 0.9521, 0.7559, 0.3409], ["O", 0.1908, 0.1822, 0.4956], ["Be", 0.504, 0.506, 0.9184], ["O", 0.9643, 0.8476, 0.0293], ["Be", 0.5941, 0.5004, 0.2934], ["O", 0.7903, 0.1688, 0.1221], ["O", 0.34, 0.6323, 0.368], ["Si", 0.3579, 0.9178, 0.6099], ["N", 0.0974, 0.0191, 0.6541], ["N", 0.0996, 0.0043, 0.8675], ["O", 0.1555, 0.9107, 0.0867], ["Si", 0.2743, 0.2216, 0.1738], ["Be", 0.8829, 0.0625, 0.1239], ["O", 0.0059, 0.5634, 0.7404], ["O", 0.0508, 0.0096, 0.4242], ["O", 0.1984, 0.7791, 0.4125], ["Si", 0.072, 0.6898, 0.7014], ["O", 0.0914, 0.249, 0.8594], ["O", 0.7945, 0.6571, 0.7636], ["Be", 0.4899, 0.3981, 0.1419], ["N", 0.7406, 0.2323, 0.6633], ["O", 0.9061, 0.002, 0.2552], ["Be", 0.9006, 0.5856, 0.8266], ["Si", 0.6704, 0.7212, 0.1547], ["Be", 0.6894, 0.5925, 0.6876], ["Si", 0.2975, 0.3982, 0.9779], ["O", 0.8045, 0.871, 0.8615], ["Si", 0.2984, 0.6383, 0.8725], ["Si", 0.3946, 0.2143, 0.8431], ["O", 0.5416, 0.7642, 0.1234], ["Be", 0.7175, 0.4044, 0.9472], ["Be", 0.0754, 0.7952, 0.0869], ["N", 0.3235, 0.3434, 0.8491], ["Be", 0.0275, 0.4332, 0.713], ["O", 0.206, 0.6813, 0.7682], ["O", 0.6834, 0.0405, 0.5426], ["Si", 0.0691, 0.7055, 0.4196], ["Be", 0.5556, 0.0782, 0.5602], ["Si", 0.2036, 0.286, 0.7761], ["O", 0.3887, 0.7825, 0.5713], ["O", 0.2808, 0.0783, 0.1803], ["Si", 0.7651, 0.3011, 0.1619], ["O", 0.6293, 0.4861, 0.9019], ["Be", 0.3668, 0.5538, 0.2638], ["O", 0.7883, 0.8626, 0.6442], ["O", 0.4143, 0.2624, 0.192], ["O", 0.255, 0.5407, 0.1842], ["Si", 0.5681, 0.2948, 0.4367], ["O", 0.9069, 0.3641, 0.7363], ["Be", 0.6007, 0.2497, 0.6758], ["Si", 0.7209, 0.904, 0.5279], ["Be", 0.0599, 0.9639, 0.0037], ["Si", 0.8299, 0.6513, 0.2984], ["Si", 0.1495, 0.0455, 0.5217], ["O", 0.8265, 0.923, 0.4302], ["Si", 0.1639, 0.2912, 0.4072], ["O", 0.4198, 0.5837, 0.8261], ["O", 0.1149, 0.674, 0.1152], ["O", 0.7381, 0.2825, 0.8867], ["O", 0.4, 0.4574, 0.6367], ["N", 0.1817, 0.27, 0.2693], ["O", 0.7223, 0.4856, 0.6263], ["O", 0.7448, 0.7404, 0.0386], ["Be", 0.53, 0.7468, 0.5747], ["Si", 0.2059, 0.0289, 0.7583], ["O", 0.6186, 0.0789, 0.9524], ["N", 0.3309, 0.7117, 0.994], ["O", 0.6144, 0.8185, 0.4964], ["O", 0.6769, 0.5967, 0.2273], ["Be", 0.2378, 0.6201, 0.0653], ["O", 0.5645, 0.6438, 0.6566], ["O", 0.4107, 0.1538, 0.9676], ["N", 0.6196, 0.3193, 0.157], ["O", 0.8972, 0.1365, 0.8267], ["N", 0.0384, 0.4496, 0.1433], ["N", 0.9928, 0.7961, 0.7566], ["O", 0.2365, 0.5872, 0.5501], ["O", 0.2505, 0.4042, 0.4566], ["O", 0.7841, 0.9681, 0.0685], ["Si", 0.9185, 0.5084, 0.0821], ["O", 0.3984, 0.9402, 0.0391], ["Si", 0.8264, 0.2499, 0.7819], ["N", 0.6166, 0.4261, 0.4126], ["Be", 0.7748, 0.1468, 0.5583], ["Be", 0.2878, 0.7522, 0.3156], ["O", 0.5301, 0.2288, 0.7886], ["O", 0.4326, 0.4404, 0.0206], ["O", 0.5616, 0.0779, 0.1503], ["O", 0.2706, 0.9742, 0.5116], ["Be", 0.7366, 0.4871, 0.485], ["O", 0.4738, 0.4924, 0.2336], ["O", 0.8407, 0.3273, 0.2783], ["O", 0.4775, 0.9917, 0.6172], ["O", 0.8007, 0.5948, 0.4199], ["O", 0.8359, 0.3828, 0.4977], ["Si", 0.286, 0.9485, 0.137], ["Be", 0.1264, 0.3447, 0.1545], ["Be", 0.4941, 0.0604, 0.0166], ["O", 0.9946, 0.0859, 0.0319], ["Si", 0.9164, 0.0407, 0.3912], ["O", 0.0325, 0.3348, 0.4194], ["Be", 0.0362, 0.9321, 0.7498], ["Be", 0.2976, 0.7035, 0.4989], ["Be", 0.4635, 0.5579, 0.6991], ["N", 0.865, 0.1588, 0.4498], ["N", 0.2818, 0.1593, 0.7548], ["N", 0.3325, 0.8257, 0.2077], ["Si", 0.0225, 0.127, 0.8962], ["Be", 0.6271, 0.1907, 0.8829], ["O", 0.0497, 0.7043, 0.5597], ["N", 0.0994, 0.5814, 0.3529], ["Be", 0.224, 0.5453, 0.4168], ["N", 0.2213, 0.3048, 0.0628], ["Si", 0.8442, 0.7941, 0.7548], ["Si", 0.2653, 0.4531, 0.5958], ["Si", 0.895, 0.3014, 0.4085], ["O", 0.891, 0.6014, 0.1847], ["Be", 0.8009, 0.3786, 0.6271], ["Si", 0.1102, 0.5596, 0.2119], ["O", 0.2963, 0.9216, 0.7372], ["O", 0.8099, 0.4049, 0.0641], ["Si", 0.4079, 0.7968, 0.0852], ["Si", 0.5422, 0.2006, 0.2084], ["O", 0.2284, 0.5264, 0.9498], ["O", 0.5385, 0.2215, 0.5566], ["O", 0.9154, 0.5655, 0.954]]}, "run_times": ["r²SCAN and HSE06 on the channel's crystal in our DFT code (8 atoms): 44 s on 16 vCPUs (Intel Xeon).", "melt, quench and vibrations of the glass with PET-MAD, 6 runs (132 atoms): 3,693 to 4,147 s each on 4 vCPUs (AMD EPYC).", "r²SCAN relaxation of the glass in our DFT code, 6 runs (132 atoms): 195 to 330 s each on 16 vCPUs (AMD EPYC, Intel Xeon).", "levels of the glass in our DFT code, once with HSE06 and twice with dielectric-dependent PBE0, 6 runs (132 atoms): 140 to 276 s each on 16 vCPUs (AMD EPYC, Intel Xeon).", "melt and quench of the insulator on the channel with PET-MAD, 10 runs (268 atoms): 1,279 to 1,551 s each on 16 vCPUs (AMD EPYC).", "r²SCAN relaxation of the stack in our DFT code, 10 runs (268 atoms): 266 to 785 s each on 16 vCPUs (AMD EPYC, Intel Xeon)."]}